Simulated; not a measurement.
{"formula": "V5Cr", "space_group": "Cmmm", "property": "Bader charges", "method": {"name": "r²SCAN, with Bader's analysis of the density", "program": "our DFT code", "known_error": "In our tests on over 100 crystals, our DFT code's and VASP's mean charges of an element differed by 0.01 e in the median, and by about 0.3 e at most, in perchlorates, where our DFT code's match a calculation with all the electrons."}, "notes": ["Sites are numbered by element in the order of the structure's list, and are given only where an element's atoms differ by 0.05 e or more.", "A Bader charge is not an oxidation state: in a salt it's usually smaller, and in an alloy it also counts how the atoms share the space.", "Our own script averages the atoms' charges, and gives any maximum of the density on a bond between two like atoms of a non-metal or metalloid to those atoms.", "Electrons between the atoms, as in an electride, count as an atom's unless the density has a maximum there.", "The remaining notes are on the crystal's structure and ground state.", "r²SCAN puts the magnetic metals Cr, Fe and Co too low in energy beside many of their compounds, so one that has been made can seem unstable, most of all where that element is among its competing phases.", "r²SCAN can give a metal moments that are too large, or that the real one lacks, and can choose the wrong order."], "caution": "The crystal's structure or ground state is in some doubt; see the notes after the results.", "structure": {"cell": {"a": 4.077, "b": 8.896, "c": 4.282}, "sites": [["V", "2a", 0, 0, 0], ["V", "4i", 0, 0.3358, 0], ["V", "4j", 0, 0.1617, 0.5], ["Cr", "2c", 0.5, 0, 0.5]], "relaxed_in": "r²SCAN", "starting_structure": "a calculated one from the Alexandria database"}, "values": {"mean_charges_e": {"V": 0.14, "Cr": -0.71}, "charges_of_unlike_sites_e": {"V1": 0.1, "V2": 0.13, "V3": 0.17}, "mean_basin_volumes_Å3": {"V": 12.6, "Cr": 14.8}}, "ground_state": {"method": "r²SCAN", "program": "our DFT code", "energy_above_hull_meV_per_atom": 20, "magnetic_order": "ferrimagnetic", "kind_of_order_is_decided_in_this_method": false}, "notes_on_the_results": {"notes": ["The remaining notes are on the crystal's structure and ground state.", "The magnetic order is undecided, since the lowest states are too close to rank with confidence."]}, "run_times": {"this_property": ["Our DFT code, r²SCAN single point with Bader charges (6 atoms, 1,152 k-points, spin-polarised): 4.1 min on 4 vCPUs (Intel Xeon)."]}}